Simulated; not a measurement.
{"formula": "CsSb(PO4)2", "space_group": "P-3", "property": "point defect", "of": {"defect": "C on O's site", "site": ["O", "6g", 0.0551, 0.3498, 0.3745]}, "method": {"name": "r²SCAN supercell at one k-point, searched from several starting structures in PBEsol, corrected for its size, and set against HSE06's band edges", "program": "VASP 6.6.1, with our DFT code for the band edges and the permittivity, and pydefect 0.10.1 for the correction", "known_error": "Twenty-four acceptors' levels were 0.26 eV from measured ones on average, and mostly too deep; formation energies were 0.5 eV off for Schottky and Frenkel pairs, nearly all in halides, and a like calculation of neutral oxygen vacancies was 0.8 eV off."}, "notes": ["Only the nearest neighbours are listed, so longer bonds may be left out.", "The remaining notes are on the crystal's structure and ground state.", "The gap in r²SCAN is typically 20 to 30% too narrow, by our tests."], "caution": "Some of these results are doubtful; see the notes after them.", "structure": {"cell": {"a": 4.851, "c": 9.269}, "sites": [["Cs", "1a", 0, 0, 0], ["Sb", "1b", 0, 0, 0.5], ["P", "2d", "1/3", "2/3", 0.3123], ["O", "2d", "1/3", "2/3", 0.1528], ["O", "6g", 0.0551, 0.3498, 0.3745]], "relaxed_in": "r²SCAN", "starting_structure": "a measured one from the Crystallography Open Database"}, "values": {"stable_charges": null, "transition_levels": null, "formation_energy_with_fermi_level_at_valence_band_top_eV": null, "formation_energy_with_fermi_level_in_mid_gap_eV": null}, "ground_state": {"method": "r²SCAN", "program": "our DFT code", "energy_above_hull_meV_per_atom": 0, "magnetic_order": "none"}, "notes_on_the_results": {"notes": ["Charges from +4 to −2 were calculated, in a supercell of 48 atoms whose images lie 9.7 Å apart. There, at one mean-value k-point, away from Γ, VASP relaxed 22 defect structures with PBEsol, and then, with r²SCAN, the best at each charge that the defect held. A relaxation stops, often at its first step in the second functional, once it is predicted to gain under 4 meV more in the first or 8 meV in the second, and that gain is counted. One that runs out of steps may have up to 50 meV left. The size correction (after Kumagai and Oba) uses a static permittivity of 6.0 to 6.7 by axis. Of two sites it is on the one that is lowest at a charge of −2, by 1.45 eV in PBEsol. Its other charges were started only there, and on another site its levels may differ.", "The band edges are HSE06's, by our DFT code, 5.2 eV apart. Aligned by the mean electrostatic potential, HSE06's valence-band top lies 0.84 eV below r²SCAN's, and its conduction-band bottom 0.40 eV above r²SCAN's, whose gap is 4.00 eV with the supercell's settings. These values leave out spin–orbit coupling, which hardly changes the ground state's gap. Unless it is said below, a deep level stays put while those edges move, so its depth changes by that edge's shift.", "The defect's levels aren't settled, since at a charge of +4, 0 and −1 the whole cell rearranged. Started from the same rearrangement, the perfect supercell gains nothing that matters in PBEsol, so the rearrangement is the defect's own, and reaches too far for this cell.", "The study goes on without counting those runs of the defect, so none of the numbers below is settled. That leaves no calculated state at a charge of +4, though one there may be stable. It may lie far lower, so any formation energy below may be far too high, and any charge beyond those that were calculated is a guess. As the Fermi level rises through the gap, the defect's charge goes from +3 to +2, then +1, then −1, then −2. (+3/+2) lies 0.32 eV above the valence-band top and 4.92 eV below the conduction-band bottom. (+2/+1) lies 1.59 eV above the valence-band top and 3.65 eV below the conduction-band bottom. (+1/−1) lies 3.26 eV above the valence-band top and 1.98 eV below the conduction-band bottom. It takes more than one electron at once (negative U), and there the charge 0 lies 0.13 eV higher. (−1/−2) lies 5.03 eV above the valence-band top and 0.21 eV below the conduction-band bottom.", "At a charge of −2, it has 1 P at 1.65 Å and 1 Sb at 1.98 Å, where O had 1 P at 1.56 Å and 1 Sb at 1.96 Å, and lies 0.5 Å off the site. At a charge of −1, with one unpaired electron and 77% of the atoms' spin on one C, it has 1 P at 1.72 Å and 1 Sb at 2.06 Å, where O had 1 P at 1.56 Å and 1 Sb at 1.96 Å, and lies 0.5 Å off the site. At a charge of +1, with one unpaired electron and 68% of the atoms' spin on one C, it has 1 O at 1.39 Å and 1 Sb at 2.12 Å, where O had 1 P at 1.56 Å and 1 Sb at 1.96 Å (of which 1 P is now 1.77 Å away), and lies 0.8 Å off the site, and one O atom has moved 0.8 Å towards the defect's site. At a charge of +2, it has 1 O at 1.20 Å and 1 Sb at 2.14 Å, where O had 1 P at 1.56 Å and 1 Sb at 1.96 Å (of which 1 P is now 1.88 Å away), and one O atom has moved 2.0 Å towards the defect's site. At a charge of +3, with one unpaired electron and 41% of the atoms' spin on one O and one P, it has 1 O at 1.17 Å, where O had 1 P at 1.56 Å and 1 Sb at 1.96 Å (of which 1 Sb is now 2.28 Å away and 1 P is now 1.94 Å away), and one O atom has moved 2.0 Å towards the defect's site.", "Formation energy, not settled: 5.24 eV with the Fermi level in mid-gap (0.71 eV at the valence-band top and 3.69 eV at the conduction-band bottom), under the conditions of growth that favour the defect most, with chemical potentials, counted from the elements at 0 K, of −0.38 eV for C and −1.86 eV for O, in equilibrium with solid CsPO₃ from the Materials Project, solid CO₂ from the Materials Project and solid SbPO₄ from the Materials Project.", "At a charge of −1 the defect can capture a hole from the valence-band top, which frees 3.13 eV. Its luminescence isn't settled, since its levels aren't, so these numbers are only for information. The atoms then move, by 7.4 amu^½ Å in mass-weighted distance, and give 1.63 eV to phonons, so the emission peaks at 1.50 eV. Of that relaxation, 0.46 eV is the correction for the cell's size, mostly for the ions' polarisation beyond it. The motion and its forces are only those within the cell. By the forces that set off that motion, the phonons' mean energy is 49 meV, and so the Huang–Rhys factor is 33. That makes the band 0.67 eV wide at half its height in the cold, and 0.78 eV at 300 K. The two states' parabolas cross 0.35 eV up, which is the classical barrier to capture without light. Any error in HSE06's gap passes into these energies. This capture is at the level (0/−1), 3.13 eV above the valence-band top and 2.10 eV below the conduction-band bottom. That isn't among the levels above, since the state at a charge of 0 misses being stable by 0.13 eV where it comes nearest. In that state, it has 1 O at 1.52 Å, 1 P at 1.74 Å and 1 Sb at 2.08 Å, where O had 1 P at 1.56 Å and 1 Sb at 1.96 Å, and lies 0.7 Å off the site, and 2 O atoms have moved 0.6 to 0.8 Å off their sites.", "At a charge of +4, +1, 0 and −1 at least one starting structure didn't settle, or rearranged the whole cell, and is left out. That near the conduction-band bottom, and at so high a charge, (−1/−2) may not lie in the gap at all, given the error of the correction for the cell's size.", "These further numbers aren't settled. States at a charge of +4, 0 and −1 aren't counted, since the whole cell rearranged. If they are counted, then by r²SCAN's own states, at +4, +3, +2, +1, 0, −1 and −2, (+4/+2) lies 1.11 eV above the valence-band top, (+1/−1) lies 2.29 eV below the conduction-band bottom and the uncounted state at a charge of 0 misses being stable by 0.77 eV."]}, "run_times": {"this_property": ["Our DFT code, r²SCAN single point (12 atoms, 75 k-points): 6 s on 4 vCPUs (AMD EPYC).", "Our DFT code, HSE06 single point with band energies (12 atoms, 32 k-points, bands at 1 k-point): 22 s on 16 vCPUs (AMD EPYC).", "Our DFT code, r²SCAN single point with band energies (12 atoms, 144 k-points, bands at 4 k-points): 9 s on 4 vCPUs (AMD EPYC).", "Our DFT code, r²SCAN DFPT Γ-point phonons, permittivity and Born charges with their ground state (12 atoms, 75 k-points, further k-points of its own for the field's response): 21 s on 16 vCPUs (AMD EPYC).", "pydefect, finite-size charge corrections, 27 runs: 2 to 3 s each on 4 vCPUs (AMD EPYC), summing to 72 s.", "Its runs, timed or not, include those on the perfect crystal, and any on an element, but not those behind its hull of competing phases."]}}